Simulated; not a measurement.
{"formula": "Fe3Ge2O8", "space_group": "P2_1/c", "property": "a calculation that gave no result", "of": {"calculation": "the spins' linear response", "settings": {"transition": "Curie", "functional": "r2SCAN"}}, "method": {"name": "the spins' linear response, for the crystal as relaxed in r²SCAN+U (U = 2.5 eV on Fe)", "program": "dft"}, "notes": ["The remaining notes are on the crystal's structure and ground state.", "In our tests on oxides, the gap in r²SCAN with a U missed measured ones by 0.5 eV on average, and was about as often too wide as too narrow.", "r²SCAN+U can choose the wrong magnetic order, or give one to a crystal that really has none."], "structure": {"cell": {"a": 8.548, "b": 8.336, "c": 9.215, "beta": 117.65}, "sites": [["Fe", "4e", 0.07, 0.143, 0.1052], ["Fe", "4e", 0.1959, 0.6161, 0.8721], ["Fe", "4e", 0.3447, 0.6151, 0.6405], ["Ge", "4e", 0.2176, 0.5204, 0.2323], ["Ge", "4e", 0.3698, 0.2496, 0.4865], ["O", "4e", 0.0492, 0.1214, 0.6331], ["O", "4e", 0.0871, 0.5985, 0.6275], ["O", "4e", 0.1701, 0.6385, 0.3671], ["O", "4e", 0.2027, 0.1195, 0.3589], ["O", "4e", 0.2915, 0.6291, 0.1153], ["O", "4e", 0.297, 0.1315, 0.0993], ["O", "4e", 0.405, 0.1066, 0.8585], ["O", "4e", 0.4345, 0.6532, 0.8869]], "relaxed_in": "r²SCAN+U (U = 2.5 eV on Fe)", "starting_structure": "a measured one from the Crystallography Open Database"}, "ground_state": {"method": "r²SCAN+U", "program": "dft", "energy_above_hull_meV_per_atom": 14, "magnetic_order": "ferrimagnetic"}, "notes_on_the_results": {"notes": ["The calculation in r²SCAN gave no ordering temperature. The response leaves out the U with which the crystal was relaxed. In this calculation its electrons settled in a metallic state, which is probably not their lowest, so there are no values."]}, "run_times": {"this_calculation": ["r²SCAN single point (52 atoms, 36 k-points, spin-polarised, light settings): 68 s on 16 vCPUs (AMD EPYC)."]}}